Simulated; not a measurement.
{"formula": "Ba2CrNbS6", "space_group": "C2/m", "property": "orbital make-up of the electronic states", "method": {"name": "r²SCAN, with Löwdin's projections of the states", "program": "our DFT code", "known_error": "In our tests on 61 crystals, our DFT code and VASP agreed within 0.05 eV on a centre and 1 point on a share nine times in ten, but another choice of orbitals often changes a share by 10 to 60% of itself, and typically moves a centre by 0.1 eV, or by 0.3 for an early metal's d and 0.7 for a metal's p."}, "notes": ["Our DFT code projects the states on free atoms' orbitals, made orthogonal by Löwdin's method, and our own script averages over energy, so counts and shares are approximate.", "A shell's centre is the mean energy of the middle 80% of its filled states, over all its element's atoms, and its marks are the means around their 10% and 90% points. Its count includes its share of the bonds, so a formally empty shell has one too.", "Energies are from the valence-band top, and states are counted down to −17 eV. A shell may have gaps between its marks, so its centre is a mean and needn't be a level. Weight in a distant band can pull a mark far out, and the centre too.", "The shares of the highest filled and the lowest empty state are means over any states that are degenerate with them. Those within 0.3 eV can differ, since a flatter band nearby can outweigh that state.", "The rest of the states lies in shells that aren't named, such as most elements' outer s, or in no orbital, as between the atoms. Most metals' empty p shells aren't projected on, so their neighbours' counts and shares take in part of that weight.", "The empty d shell of Ba is projected on for the shares, and not for the counts.", "The d shell of Ba is wide enough to take in part of the neighbours' states, so its weight in the filled states can be too high.", "These states are calculated without spin–orbit coupling, which would split Ba 5p.", "The remaining notes are on the crystal's structure and ground state.", "r²SCAN can choose the wrong magnetic order, or give one to a crystal that really has none."], "caution": "The crystal's structure or ground state is in some doubt; see the notes after the results.", "values": {"filled_shells": {"Ba 5p": {"electrons_per_atom": 6.0, "centre_eV": -12.38, "lower_mark_eV": -13.1, "upper_mark_eV": -11.6}, "Cr 3d": {"electrons_per_atom": 4.7, "centre_eV": -2.23, "lower_mark_eV": -5.2, "upper_mark_eV": -0.5}, "Nb 4d": {"electrons_per_atom": 3.8, "centre_eV": null, "lower_mark_eV": null, "upper_mark_eV": -1.6}, "S 3p": {"electrons_per_atom": 4.9, "centre_eV": -2.34, "lower_mark_eV": -4.3, "upper_mark_eV": -0.5}}, "shares_within_0.3_eV_of_the_valence_band_top_percent": {"S 3p": 84, "Cr 3d": 9, "Ba 5d": 4, "Nb 4d": 1, "the rest": 2}, "shares_within_0.3_eV_of_the_conduction_band_bottom_percent": {"Nb 4d": 51, "S 3p": 21, "Cr 3d": 18, "Ba 5d": 5, "the rest": 5}, "shares_of_the_highest_filled_state_percent": {"S 3p": 93, "Ba 5d": 4, "Nb 4d": 1, "Cr 3d": 1, "the rest": 1}, "shares_of_the_lowest_empty_state_percent": {"Nb 4d": 50, "Cr 3d": 23, "S 3p": 18, "Ba 5d": 4, "the rest": 4}}, "structure": {"cell": {"a": 11.84, "b": 6.819, "c": 12.382, "beta": 112.58}, "sites": [["Ba", "4i", 0.1276, 0, 0.3667], ["Ba", "4i", 0.2868, 0, 0.8772], ["Cr", "4i", 0.4266, 0, 0.2432], ["Nb", "2a", 0, 0, 0], ["Nb", "2d", 0, 0.5, 0.5], ["S", "4i", 0.222, 0, 0.1001], ["S", "4i", 0.3671, 0, 0.6106], ["S", "8j", 0.0147, 0.2516, 0.8652], ["S", "8j", 0.1226, 0.257, 0.6425]], "relaxed_in": "r²SCAN", "starting_structure": "a calculated one from the Alexandria database"}, "ground_state": {"method": "r²SCAN", "program": "our DFT code", "energy_above_hull_meV_per_atom": 24, "magnetic_order": "antiferromagnetic"}, "notes_on_the_results": {"notes": ["Part of Nb 4d lies far down, among the s bands, which pull its lower mark down to −10.0 eV, and can pull its centre too, which comes out at −3.87 eV, so neither is given as a value.", "The highest energy at which Ba 5p holds most of the states is −12.25 eV, with no empty range between that and the next filled states.", "The remaining notes are on the crystal's structure and ground state.", "The crystal's relaxation began in space group R-3m with 20 atoms in the primitive cell, and didn't keep that symmetry.", "Without a U, the gap in r²SCAN of a compound with moments on an open d shell can be several times too narrow."]}, "run_times": {"this_property": ["Our DFT code, r²SCAN single point with density of states, 2 runs (40 atoms, 75 k-points, 405-point k-mesh for the density of states, spin-polarised): 5.3 to 6.2 min each on 16 vCPUs (AMD EPYC).", "Of these, the runs added for the analysis of the shells (methods run: r²SCAN) used 99 vCPU-minutes.", "Of these, the runs added for the analysis of the band edges (methods run: r²SCAN) used 86 vCPU-minutes.", "A calculation may also rest on runs that weren't added for it."]}}